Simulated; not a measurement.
{"formula": "Tl9InTe6", "space_group": "I4/m", "property": "plasma frequency and Fermi velocity", "method": {"name": "r²SCAN+rVV10", "program": "The DFT code and BoltzTraP2 26.3.1", "known_error": "In our tests on 28 metals, its plasma frequencies missed the measured ones by 13% in the median and were mostly too high, most of all in the magnets Fe and FeSn, at 1.7 and 2.6 times the measured."}, "caution": "Some of these results are doubtful; see the notes after them.", "values": {"plasma_frequency_eV": null, "rms_fermi_velocity_1e5_m_per_s": null, "resistivity_times_mean_free_path_1e-16_ohm_m2": null}, "structure": {"cell": {"a": 8.898, "c": 12.81}, "sites": [["Tl", "2a", 0, 0, 0], ["Tl", "16i", 0.145, 0.3517, 0.16], ["In", "2b", 0, 0, 0.5], ["Te", "4e", 0, 0, 0.2682], ["Te", "8h", 0.1751, 0.6483, 0]], "relaxed_in": "r²SCAN+rVV10", "starting_structure": "a calculated one from the Alexandria database"}, "ground_state": {"method": "r²SCAN+rVV10", "program": "dft", "energy_above_hull_meV_per_atom": 6, "magnetic_order": "none"}, "notes_on_the_results": {"notes": ["BoltzTraP2 interpolated the bands from 456 irreducible k-points. The sums over the Fermi surface are at 300 K, without spin–orbit coupling. The plasma frequency is Drude's, unscreened. All electrons are taken to have one mean free path λ, which isn't calculated. Correlations that make electrons heavier are left out. The figures below failed a check, so they are only a guide, and aren't given as values.", "The plasma frequency is 0.28 eV in the ab plane and 0.32 along c, with a root mean square of 0.29. The root-mean-square velocity is 2.45 × 10⁵ m/s. On their own k-mesh, these sums have 0.017 states per eV and atom at the Fermi level.", "The resistivity times λ is 1600 × 10⁻¹⁶ Ω m² in the ab plane and 1300 along c, with a harmonic mean of 1500. A product of over 999 isn't given as a value, since it is only rough, and the k-mesh's noise can make it far too low.", "With under 0.02 states per eV and atom at the Fermi level the sums are unsure, since the k-meshes may miss or misjudge such small pockets of carriers. The valence and conduction bands overlap by next to nothing, if at all, so the number of carriers depends strongly on the temperature.", "The remaining notes are on the crystal's structure and ground state.", "The ground state's bands, in r²SCAN+rVV10, touch or overlap only slightly, and that functional can close a real gap."]}, "run_times": {"this_property": ["r²SCAN+rVV10 single point with band energies, 7 runs (16 atoms, 4×4×4 k-mesh): from 16 s (bands at 26 k-points) to 91 s (bands at 320 k-points) on 16 vCPUs (Intel Xeon), summing to 6.3 min.", "BoltzTraP2, band interpolation and Boltzmann transport, 4 runs (16 atoms, 2 bands): from 2 s (26 irreducible k-points) to 3 s (456 irreducible k-points) on 4 vCPUs (Intel Xeon), summing to 11 s.", "Together these used 1.7 vCPU-hours."]}}